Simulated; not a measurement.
{"formula": "GaN0.927As0.073", "space_group": "F-43m", "property": "random alloy", "of": {"alloy": "GaN1-xAsx", "x": 0.073}, "method": {"name": "r²SCAN on a special quasirandom cell of 110 atoms, at 0 K and without the entropy of mixing; the gap is HSE06's without spin–orbit coupling, self-consistent on one k-point, plus what a dense mesh adds in the end members, and with degenerate band edges averaged", "program": "The DFT code, and icet 4.0 for the arrangement", "known_error": "In our tests on 14 alloys of tetrahedral semiconductors, the gap (with spin–orbit coupling, where that was calculated) was on average 0.2 eV narrower than the measured one (mostly at low temperature)."}, "notes": ["Among measured and predicted phases the hull is of GaN (P6_3mc) and GaAs (F-43m), and lies 7 meV per atom below the end members in this structure, from which the mixing energy is taken.", "In our tests two codes' mixing energies differed by up to 1.3 meV per atom, which here would be 0.04 eV in the interaction parameter.", "The cell holds only 4 As atoms, so it is a rough stand-in for a random alloy.", "The distances are means over each shared site's 4 nearest atoms."], "caution": "Some of these results are doubtful; see the notes after them.", "structure": {"cell": {"a": 4.58}, "sites": [["Ga", "4a", 0, 0, 0], [{"N": 0.927, "As": 0.073}, "4c", 0.25, 0.25, 0.25]], "relaxed_in": "r²SCAN", "starting_structure": "one between the relaxed GaN and GaAs, both begun in the structure of GaN, which is a calculated one from the Open Quantum Materials Database"}, "values": {"band_gap_eV": 1.72, "band_gap_with_spin_orbit_eV": null, "gap_type": null, "bowing_at_this_x_eV": null, "end_members_gaps_in_this_structure_eV": {"GaN": 3.0, "GaAs": 1.36}, "mixing_energy_meV_per_atom": 93.2, "interaction_parameter_eV_per_shared_site": 2.763, "formation_energy_eV_per_atom": -0.539, "density_g_per_cm3": 6.1, "volume_Å3_per_atom": 12.01, "volume_above_vegards_law_percent": -0.2, "mean_nearest_neighbour_distances_Å": {"Ga–N": 1.96, "Ga–As": 2.28}}, "ground_state": {"method": "r²SCAN", "program": "dft", "energy_above_hull_meV_per_atom": 100}, "notes_on_the_results": {"notes": ["The valence top has only 14% of its weight at Γ. So the gap is neither direct nor indirect, and may be that of an impurity level within GaN's gap.", "The gap with spin–orbit coupling has no value, since the valence top's levels lie 0.44 eV apart in this cell, and the coupling moves them differently. Taken as it stands, the coupling's change of −0.10 eV would give 1.62 eV.", "The bowing has no value, since a band edge is unlike the end members'. Taken as they stand, the gaps would give 17.32 eV.", "The structure is the supercell's average, in GaN's symmetry, and the atoms lie up to 0.40 Å from its sites. A learned potential took the relaxation's first steps, and DFT finished it.", "The formation energy is relative to α-Ga, N₂ molecules and black As (not its usual form)."]}, "run_times": {"this_property": ["r²SCAN single point, 6 runs (2 atoms): from 3 s (7×7×7 k-mesh, spin-polarised) to 10 s (440 k-points) on 4 vCPUs, summing to 35 s.", "r²SCAN relaxation, 2 runs (2 atoms, 7×7×7 k-mesh): 4 s (2 steps) and 6 s (4 steps) on 4 vCPUs.", "r²SCAN relaxation (110 atoms, 2×2×2 k-mesh, 4 steps): 92 s on 16 vCPUs (AMD EPYC).", "r²SCAN single point with band energies, 6 runs (2 atoms): from 3 s (7×7×7 k-mesh, bands at 96 k-points) to 6 s (8×8×8 k-mesh, bands at 2 k-points) on 4 vCPUs (AMD EPYC), summing to 28 s.", "r²SCAN single point with band energies (110 atoms, 1 k-point, bands at 1 k-point): 19 s on 16 vCPUs (AMD EPYC).", "The learned potential PET-MAD, first guess at the structure, which DFT may not use (2 atoms): 13 s on 4 vCPUs (AMD EPYC).", "The learned potential PET-MAD, relaxations of the shaken end members, with the choice of their supercell (110 atoms): 57 s on 4 vCPUs (AMD EPYC).", "HSE06 single point with band energies, 4 runs (2 atoms, bands at 2 k-points): from 7 s to 15 s (both of those: 55 k-points) on 16 vCPUs (AMD EPYC), summing to 41 s.", "icet and the learned potential PET-MAD, search for a special quasirandom structure, and its relaxation to start DFT from (110 atoms): 61 s on 4 vCPUs (AMD EPYC).", "r²SCAN+SOC single point with band energies, 2 runs (2 atoms, 55 k-points, bands at 2 k-points): 8 to 11 s each on 4 vCPUs (AMD EPYC).", "r²SCAN+SOC single point with band energies (110 atoms, 1 k-point, bands at 1 k-point): 74 s on 16 vCPUs (AMD EPYC).", "HSE06 single point with unfolded bands (110 atoms, 1 k-point, bands at 1 k-point): 12 min on 16 vCPUs (AMD EPYC).", "Together these used 4.5 vCPU-hours.", "Its runs, timed or not, include those on its pure end members."]}}